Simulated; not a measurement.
{"formula": "ZnCoF6", "space_group": "P-31c", "property": "orbital make-up of the electronic states", "method": {"name": "r²SCAN+U (U = 2.3 eV on Co), with Löwdin's projections of the states", "program": "our DFT code", "known_error": "In our tests on eleven compounds of Cr to Ni, VASP's U, which acts on other orbitals than our DFT code's, gave the d states 1 to 9 points more of the valence edge, in one made the lowest empty state another band's, and moved the d states' centre up by up to 0.4 eV and the anion's p down by up to 0.6 in the five where those were compared, while another choice of orbitals often changes a share by 10 to 60% of itself."}, "notes": ["Our DFT code projects the states on free atoms' orbitals, made orthogonal by Löwdin's method, and our own script averages over energy, so counts and shares are approximate.", "A shell's centre is the mean energy of the middle 80% of its filled states, over all its element's atoms, and its marks are the means around their 10% and 90% points. Its count includes its share of the bonds, so a formally empty shell has one too.", "What a shell has below the lowest energy that is counted, as in the 2s bands of N, O and F, is left out, so its count can be short.", "In our tests against measurement (in arXiv:1505.05245 and arXiv:2007.11150), r²SCAN put the d states of Zn and Cd 1.6 to 3.2 eV too high.", "Energies are from the valence-band top, and states are counted down to −12 eV, or −17 for Zn 3d. A shell may have gaps between its marks, so its centre is a mean and needn't be a level. Weight in a distant band can pull a mark far out, and the centre too.", "The U lowers the filled states of the shell that it acts on and raises the empty ones, so these figures depend on its size.", "The shares of the highest filled and the lowest empty state are means over any states that are degenerate with them. Those within 0.3 eV can differ, since a flatter band nearby can outweigh that state.", "The rest of the states lies in shells that aren't named, such as most elements' outer s, or in no orbital, as between the atoms. Most metals' empty p shells aren't projected on, so their neighbours' counts and shares take in part of that weight.", "The remaining notes are on the crystal's structure and ground state.", "In our tests on five chlorides and bromides, the gap in r²SCAN with a U was up to 1.5 eV too narrow. We have tested no fluoride, whose gap may be several eV too narrow.", "r²SCAN+U can choose the wrong magnetic order, or give one to a crystal that really has none."], "caution": "The crystal's structure or ground state is in some doubt; see the notes after the results.", "values": {"filled_shells": {"Zn 3d": {"electrons_per_atom": 9.9, "centre_eV": -2.84, "lower_mark_eV": -4.6, "upper_mark_eV": -0.8}, "Co 3d": {"electrons_per_atom": 6.7, "centre_eV": -3.54, "lower_mark_eV": -5.6, "upper_mark_eV": -0.4}, "F 2p": {"electrons_per_atom": 5.6, "centre_eV": -2.35, "lower_mark_eV": -5.0, "upper_mark_eV": -0.5}}, "shares_within_0.3_eV_of_the_valence_band_top_percent": {"F 2p": 61, "Co 3d": 26, "Zn 3d": 13, "the rest": 1}, "shares_within_0.3_eV_of_the_conduction_band_bottom_percent": {"Co 3d": 75, "F 2p": 23, "the rest": 1}, "shares_of_the_highest_filled_state_percent": {"F 2p": 60, "Co 3d": 32, "Zn 3d": 7, "the rest": 1}, "shares_of_the_lowest_empty_state_percent": {"Co 3d": 81, "F 2p": 17, "the rest": 1}}, "structure": {"cell": {"a": 4.791, "c": 8.86}, "sites": [["Zn", "2c", "1/3", "2/3", 0.25], ["Co", "2b", 0, 0, 0], ["F", "12i", 0.0108, 0.3113, 0.1162]], "relaxed_in": "r²SCAN+U (U = 2.3 eV on Co)", "starting_structure": "a calculated one from the Alexandria database"}, "ground_state": {"method": "r²SCAN+U", "program": "our DFT code", "energy_above_hull_meV_per_atom": 9, "magnetic_order": "antiferromagnetic"}, "notes_on_the_results": {"notes": ["The remaining notes are on the crystal's structure and ground state.", "The crystal lies 9 meV per atom above another structure of this formula, one from the Materials Project in space group R-3.", "The electrons with a U may settle in several states, and this is the lowest that a search found in this cell."]}, "run_times": {"this_property": ["Our DFT code, r²SCAN+U single point with density of states (32 atoms, 54 k-points, 588-point k-mesh for the density of states, spin-polarised): 50 s on 16 vCPUs (AMD EPYC)."]}}